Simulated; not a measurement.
{"material": "Ti(0001) on SnO₂(110) (rutile structure)", "family": "metal films on ceramics with which they would react", "design": {"metal": "Ti(0001)", "substrate": "SnO2(110)"}, "interface": "Ti(0001) on SnO₂(110) (rutile structure)", "metal_structure": "hcp", "model": "A clean film on a clean face, at 0 K. It is strained to a common cell with at least six of its atoms to a layer, and never to a smaller one or a multiple of that, even where the two lattices match, so it usually meets the face at many different sites. The work of adhesion is the work to part them, or twice the metal's surface energy if that is less. The contact angle follows from it by the Young–Dupré equation.", "method": "r²SCAN+rVV10 with PAW at 450 eV, in the DFT code. The learned potential PET-MAD searched for the face's reconstruction and the film's placing, and DFT relaxed the lowest that it found, with the ceramic's lower half held and the film's outer layers rigid. There is no dipole correction. Each material's crystal and surface energy, and an insulator's band edges, were calculated once beforehand, and aren't among this design's timed runs.", "check_against_measurements": {"summary": "This method failed its check. On 45 pairs that would react, changes in the work of adhesion were 1.3 J/m² from those of liquid drops, mostly read at second hand, where 0.45 was allowed and predicting none gives 0.94. Under half of the large changes had the right sign. The drops' works were divided by 0.78, for temperature. A real drop lies on the products of its reaction, while this film lies on the unreacted crystal. The angle was not scored, and the height and any barrier are unchecked.", "properties": {}}, "warnings": ["A barrier below about 1 eV may be no barrier at all, since r²SCAN's Fermi level stops near its own conduction edge, which lies up to 0.8 eV below HSE06's."], "caution": "Some of these results are doubtful; see the notes after them.", "work_of_adhesion_J_per_m2": 4.81, "work_to_part_J_per_m2": 6.2, "work_to_part_before_sides_relax_J_per_m2": 16.92, "work_to_part_by_PET_MAD_J_per_m2": 5.45, "contact_angle_degrees": 0, "metal_surface_energy_J_per_m2": 2.4, "ceramic_surface_energy_mean_of_both_faces_J_per_m2": 1.61, "first_layer_above_highest_ceramic_atom_angstrom": 0.87, "first_layer_to_nearest_ceramic_atom": {"Ti–O": {"least_angstrom": 1.81, "mean_angstrom": 1.88}, "Ti–Sn": {"least_angstrom": 3.34, "mean_angstrom": 4.1}}, "in_the_top_angstrom_of_a_cell_of_the_bare_face": "1 O", "area_angstrom2": 85.8, "film_principal_strains": [0.0055, -0.0418], "angle_as_laid_between_film_shortest_in_plane_bond_and_face_shortest_repeat_degrees": 22.8, "k_mesh": [4, 2, 1], "electron_barrier_with_HSE06_edges_eV": -0.4, "ceramic_HSE06_gap_on_its_mesh_eV": 2.92, "barrier_range_over_the_middle_atoms_eV": 0.75, "barrier_definition": "The bulk's HSE06 conduction edge, lined up on the electrostatic potential at the slab's middle atoms, less the slab's r²SCAN+rVV10 Fermi level. The range is the span of those atoms' line-ups. That span is between single sites of a thin, relaxed slab, and isn't the mean's error. In 173 test designs the innermost atoms alone moved the mean by at most about 0.25 eV.", "bulk_HSE06_and_r2SCAN_edges_seconds_on_16_CPUs": 33, "structure_relaxed_by_PET_MAD": {"cell_angstrom": [[-6.712, 3.197, 0.0], [-6.712, -9.592, 0.0], [0.0, 0.0, 29.812]], "elements": ["O", "O", "O", "O", "Sn", "Sn", "Sn", "Sn", "Sn", "Sn", "Sn", "Sn", "O", "O", "O", "O", "O", "O", "O", "O", "O", "O", "O", "O", "O", "O", "O", "O", "Sn", "Sn", "Sn", "Sn", "Sn", "Sn", "Sn", "Sn", "O", "O", "O", "O", "O", "O", "O", "O", "O", "O", "O", "O", "O", "O", "O", "O", "Sn", "Sn", "Sn", "Sn", "Sn", "Sn", "Sn", "Sn", "O", "O", "O", "O", "O", "O", "O", "O", "O", "O", "O", "O", "Ti", "Ti", "Ti", "Ti", "Ti", "Ti", "Ti", "Ti", "Ti", "Ti", "Ti", "Ti", "Ti", "Ti", "Ti", "Ti", "Ti", "Ti", "Ti", "Ti", "Ti", "Ti", "Ti", "Ti", "Ti", "Ti", "Ti", "Ti", "Ti", "Ti", "Ti", "Ti", "Ti", "Ti", "Ti", "Ti", "Ti", "Ti", "Ti", "Ti", "Ti", "Ti", "Ti", "Ti", "Ti", "Ti", "Ti", "Ti"], "positions_angstrom": [[-10.069, -6.395, 5.5], [-10.069, -3.197, 5.5], [-3.357, -0.0, 5.5], [-3.357, -3.197, 5.5], [-6.712, -6.395, 6.886], [-6.712, -3.198, 6.886], [-0.0, -0.0, 6.886], [-6.712, -0.0, 6.886], [-10.068, -4.796, 6.672], [-3.356, -4.796, 6.672], [-3.356, 1.599, 6.672], [-3.356, -1.599, 6.672], [-12.18, -4.796, 6.657], [-5.468, -4.796, 6.657], [-5.468, 1.598, 6.657], [-5.468, -1.599, 6.657], [-7.956, -4.796, 6.657], [-7.956, -1.599, 6.657], [-7.956, -7.994, 6.657], [-1.244, -1.599, 6.657], [-10.067, -6.395, 8.12], [-10.067, -3.198, 8.12], [-3.355, -0.0, 8.12], [-3.355, -3.198, 8.12], [-6.712, -6.395, 8.879], [-6.712, -3.197, 8.879], [-0.0, 0.0, 8.879], [-6.712, 0.0, 8.879], [-10.068, -6.395, 10.178], [-10.068, -3.197, 10.178], [-3.356, 0.0, 10.178], [-3.356, -3.197, 10.178], [-6.712, -4.796, 10.178], [-6.712, -1.599, 10.178], [-6.712, -7.994, 10.178], [-6.712, 1.599, 10.178], [-8.764, -4.796, 10.178], [-8.764, -1.599, 10.178], [-8.764, -7.994, 10.178], [-2.052, -1.599, 10.178], [-11.371, -4.796, 10.178], [-4.66, -4.796, 10.178], [-4.66, 1.599, 10.178], [-4.66, -1.599, 10.178], [-6.745, -6.384, 11.504], [-6.693, -3.214, 11.505], [-0.037, -0.003, 11.513], [-6.663, 0.01, 11.505], [-10.171, -6.451, 12.29], [-10.042, -3.069, 12.264], [-3.393, 0.032, 12.265], [-3.278, -3.32, 12.265], [-6.64, -6.341, 13.555], [-6.631, -3.223, 13.595], [0.146, -0.007, 13.58], [-6.524, 0.012, 13.64], [-9.964, -4.73, 13.501], [-2.606, -4.798, 13.619], [-3.251, 1.572, 13.597], [-3.176, -1.658, 13.49], [-12.049, -4.732, 13.5], [-5.717, -4.725, 16.286], [-4.665, 0.67, 14.956], [-5.283, -1.664, 13.547], [-8.529, -4.468, 16.325], [-7.481, -1.591, 16.303], [-7.942, -8.009, 13.802], [-0.462, -2.285, 16.301], [-10.136, -6.896, 15.984], [-11.462, -4.246, 16.279], [-2.147, 0.079, 16.204], [-3.985, -2.401, 16.079], [-12.835, -4.894, 17.424], [-10.062, -5.308, 17.079], [-13.889, -2.202, 17.318], [-14.395, -7.227, 17.395], [-11.757, -7.876, 16.547], [-15.681, -4.696, 17.204], [-15.795, -9.721, 16.61], [-13.25, -10.034, 17.53], [-17.192, -7.098, 16.972], [-17.797, -12.165, 17.168], [-15.033, -12.456, 17.347], [-18.745, -9.512, 17.256], [-14.391, -5.647, 19.654], [-11.518, -6.081, 19.457], [-15.421, -3.044, 19.55], [-15.943, -8.179, 19.41], [-13.165, -8.293, 19.736], [-17.228, -5.522, 19.333], [-17.51, -10.579, 19.472], [-14.816, -10.794, 19.667], [-18.668, -7.92, 19.659], [-12.562, -3.267, 19.587], [-16.547, -13.266, 19.603], [-20.374, -10.214, 19.581], [-12.782, -4.869, 21.998], [-9.985, -5.135, 21.998], [-13.901, -2.204, 21.998], [-14.46, -7.267, 21.998], [-11.663, -7.533, 21.998], [-15.578, -4.602, 21.998], [-16.138, -9.665, 21.998], [-13.341, -9.931, 21.998], [-17.256, -7.0, 21.998], [-17.816, -12.063, 21.998], [-15.019, -12.33, 21.998], [-18.934, -9.398, 21.998], [-14.274, -5.579, 24.312], [-11.477, -5.846, 24.312], [-15.392, -2.915, 24.312], [-15.951, -7.977, 24.312], [-13.155, -8.244, 24.312], [-17.07, -5.313, 24.312], [-17.629, -10.376, 24.312], [-14.833, -10.642, 24.312], [-18.748, -7.711, 24.312], [-12.596, -3.181, 24.312], [-16.511, -13.04, 24.312], [-20.426, -10.109, 24.312]]}, "structure_relaxed_by_DFT": {"cell_angstrom": [[-6.712, 3.197, 0.0], [-6.712, -9.592, 0.0], [0.0, 0.0, 29.812]], "elements": ["O", "O", "O", "O", "Sn", "Sn", "Sn", "Sn", "Sn", "Sn", "Sn", "Sn", "O", "O", "O", "O", "O", "O", "O", "O", "O", "O", "O", "O", "O", "O", "O", "O", "Sn", "Sn", "Sn", "Sn", "Sn", "Sn", "Sn", "Sn", "O", "O", "O", "O", "O", "O", "O", "O", "O", "O", "O", "O", "O", "O", "O", "O", "Sn", "Sn", "Sn", "Sn", "Sn", "Sn", "Sn", "Sn", "O", "O", "O", "O", "O", "O", "O", "O", "O", "O", "O", "O", "Ti", "Ti", "Ti", "Ti", "Ti", "Ti", "Ti", "Ti", "Ti", "Ti", "Ti", "Ti", "Ti", "Ti", "Ti", "Ti", "Ti", "Ti", "Ti", "Ti", "Ti", "Ti", "Ti", "Ti", "Ti", "Ti", "Ti", "Ti", "Ti", "Ti", "Ti", "Ti", "Ti", "Ti", "Ti", "Ti", "Ti", "Ti", "Ti", "Ti", "Ti", "Ti", "Ti", "Ti", "Ti", "Ti", "Ti", "Ti"], "positions_angstrom": [[-10.069, -6.395, 5.5], [-10.069, -3.197, 5.5], [-3.357, 0.0, 5.5], [-3.357, -3.197, 5.5], [-6.712, -6.395, 6.886], [-6.712, -3.198, 6.886], [-0.0, -0.0, 6.886], [-6.712, -0.0, 6.886], [-10.068, -4.796, 6.672], [-3.356, -4.796, 6.672], [-3.356, 1.599, 6.672], [-3.356, -1.599, 6.672], [-12.18, -4.796, 6.657], [-5.468, -4.796, 6.657], [-5.468, 1.598, 6.657], [-5.468, -1.599, 6.657], [-7.956, -4.796, 6.657], [-7.956, -1.599, 6.657], [-7.956, -7.994, 6.657], [-1.244, -1.599, 6.657], [-10.067, -6.395, 8.12], [-10.067, -3.198, 8.12], [-3.355, -0.0, 8.12], [-3.355, -3.198, 8.12], [-6.712, -6.395, 8.879], [-6.712, -3.197, 8.879], [-0.0, 0.0, 8.879], [-6.712, 0.0, 8.879], [-10.068, -6.395, 10.178], [-10.068, -3.197, 10.178], [-3.356, 0.0, 10.178], [-3.356, -3.197, 10.178], [-6.712, -4.796, 10.178], [-6.712, -1.599, 10.178], [-6.712, -7.994, 10.178], [-6.712, 1.599, 10.178], [-8.764, -4.796, 10.178], [-8.764, -1.599, 10.178], [-8.764, -7.994, 10.178], [-2.052, -1.599, 10.178], [-11.371, -4.796, 10.178], [-4.66, -4.796, 10.178], [-4.66, 1.599, 10.178], [-4.66, -1.599, 10.178], [-6.732, -6.384, 11.505], [-6.71, -3.199, 11.494], [-0.019, -0.008, 11.485], [-6.699, 0.004, 11.497], [-10.095, -6.362, 12.229], [-10.072, -3.177, 12.252], [-3.348, -0.035, 12.212], [-3.326, -3.253, 12.242], [-6.822, -6.39, 13.612], [-6.763, -3.169, 13.594], [-0.181, -0.021, 13.573], [-6.732, -0.03, 13.602], [-10.184, -4.776, 13.568], [-2.91, -4.81, 13.621], [-3.534, 1.583, 13.517], [-3.304, -1.638, 13.567], [-12.236, -4.817, 13.621], [-5.467, -4.576, 16.605], [-4.731, 0.249, 16.286], [-5.369, -1.622, 13.678], [-8.158, -4.193, 16.452], [-7.832, -1.061, 16.59], [-8.175, -7.973, 13.654], [0.173, -1.572, 16.546], [-9.932, -6.847, 16.305], [-11.312, -4.031, 16.485], [-1.952, 0.237, 16.569], [-3.73, -2.371, 16.529], [-12.572, -4.69, 17.764], [-9.779, -5.057, 16.869], [-13.677, -2.049, 17.598], [-14.2, -7.028, 17.768], [-11.42, -7.536, 17.222], [-15.379, -4.514, 17.554], [-15.87, -9.624, 17.57], [-13.038, -9.785, 17.294], [-16.931, -7.022, 17.302], [-17.638, -12.053, 17.576], [-14.803, -12.294, 17.581], [-18.613, -9.399, 17.648], [-14.06, -5.483, 19.975], [-11.205, -5.973, 19.7], [-15.175, -2.867, 19.827], [-15.774, -8.029, 19.883], [-12.891, -8.263, 19.966], [-16.874, -5.395, 19.76], [-17.268, -10.445, 19.861], [-14.54, -10.604, 20.008], [-18.512, -7.642, 19.781], [-12.339, -3.091, 19.929], [-16.314, -13.184, 19.774], [-20.176, -10.101, 19.92], [-12.552, -4.713, 22.276], [-9.755, -4.98, 22.276], [-13.67, -2.049, 22.276], [-14.23, -7.111, 22.276], [-11.433, -7.378, 22.276], [-15.348, -4.447, 22.276], [-15.908, -9.509, 22.276], [-13.111, -9.776, 22.276], [-17.026, -6.845, 22.276], [-17.586, -11.907, 22.276], [-14.789, -12.174, 22.276], [-18.704, -9.243, 22.276], [-14.043, -5.424, 24.589], [-11.247, -5.69, 24.589], [-15.162, -2.759, 24.589], [-15.721, -7.822, 24.589], [-12.924, -8.088, 24.589], [-16.84, -5.157, 24.589], [-17.399, -10.22, 24.589], [-14.602, -10.486, 24.589], [-18.518, -7.555, 24.589], [-12.365, -3.026, 24.589], [-16.28, -12.884, 24.589], [-20.196, -9.953, 24.589]]}, "work_of_adhesion_is_capped": "The calculated work to part is larger than the metal's own work of cohesion, so the work of adhesion is the latter. The work to part is the interface's, and a margin of under about 0.1 J/m² doesn't settle which would break first.", "notes_on_the_results": {"known_limit": "The size of a negative barrier is unsure. Such a value says only that this method finds no barrier, with r²SCAN+rVV10's Fermi level above even HSE06's bulk conduction edge. Electrons can then enter the ceramic and bend its bands over 1 to 3 nm, so the value depends on the depth at which it's read, which here is the middle of a thin slab. On TiO₂ and titanates, and less so on NaTaO₃ and WO₃, a negative value may come more from the line-up than from bending, as it depends on which atoms place the edge. Which atoms place the edge correctly wasn't established.", "warnings": ["This interface has reacted: the film has pulled 7 O out of place, breaking each one's shortest bond to the ceramic. So these works are not those of an intact interface.", "The ceramic's highest atom, from which the height is taken, is one O that stands 1.75 Å higher than the top of the bare face. It needn't have risen alone.", "Relaxed from where they part, the two sides would give 6.99 J/m². The work to part is less, since a side lies lower when it's relaxed as it was first made.", "The ceramic itself would cleave for less than the work of adhesion, at 3.21 J/m².", "In every placing that PET-MAD tried, some atom left its layer, so this interface is not abrupt.", "By PET-MAD's energies of known phases, these two would react, by 1.14 eV an atom. This is their contact before any new phase has grown."]}, "run_times": ["search of a film's placings with PET-MAD (120 atoms): 208 s on 16 vCPUs (AMD EPYC).", "r²SCAN+rVV10 relaxation of a slab, 7 runs (48 to 120 atoms): 50 to 1,805 s each on 16 vCPUs (AMD EPYC, Intel Xeon).", "r²SCAN+rVV10 levels of a slab (120 atoms): 72 s on 16 vCPUs (AMD EPYC)."]}